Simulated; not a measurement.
{"formula": "Y2MoMnSi2C", "space_group": "Cm", "property": "plasma frequency and Fermi velocity", "method": {"name": "r²SCAN", "program": "The DFT code and BoltzTraP2 26.3.1", "known_error": "In our tests on 28 metals, its plasma frequencies missed the measured ones by 13% in the median and were mostly too high, most of all in the magnets Fe and FeSn, at 1.7 and 2.6 times the measured."}, "notes": ["BoltzTraP2 interpolated the bands from 707 irreducible k-points. The sums over the Fermi surface are at 300 K, without spin–orbit coupling. The plasma frequency is Drude's, unscreened. All electrons are taken to have one mean free path λ, which isn't calculated. Correlations that make electrons heavier are left out.", "These are the figures of the magnetic order that is given, and can change much with that order.", "The remaining notes are on the crystal's structure and ground state.", "r²SCAN can give a metal moments that are too large, or that the real one lacks, and can choose the wrong order."], "structure": {"cell": {"a": 10.863, "b": 3.835, "c": 7.048, "beta": 126.08}, "sites": [["Y", "2a", 0, 0, 0], ["Y", "2a", 0.1411, 0, 0.5886], ["Mo", "2a", 0.3667, 0, 0.2129], ["Mn", "2a", 0.7744, 0, 0.3753], ["Si", "2a", 0.4267, 0, 0.6158], ["Si", "2a", 0.7046, 0, 0.9641], ["C", "2a", 0.5741, 0, 0.2955]], "relaxed_in": "r²SCAN", "starting_structure": "a calculated one from the Open Quantum Materials Database"}, "values": {"plasma_frequency_eV": 1.72, "rms_fermi_velocity_1e5_m_per_s": 2.08, "resistivity_times_mean_free_path_1e-16_ohm_m2": 36.2, "lowest_plasma_frequency_eV": 1.15, "highest_plasma_frequency_eV": 2.34, "resistivity_times_mean_free_path_along_best_axis_1e-16_ohm_m2": 20.1, "resistivity_times_mean_free_path_along_worst_axis_1e-16_ohm_m2": 74.1}, "ground_state": {"method": "r²SCAN", "program": "dft", "energy_above_hull_meV_per_atom": 21, "magnetic_order": "antiferromagnetic"}, "notes_on_the_results": {"notes": ["The plasma frequency is 2.34 eV along b, 1.45 at 10° from a and 1.15 at 10° from the normal to the ab plane, with a root mean square of 1.72. On their own k-mesh, these sums have 0.45 states per eV and atom at the Fermi level.", "The resistivity times λ is 20.1 × 10⁻¹⁶ Ω m² along b, 50.5 at 13° from a and 74.1 at 13° from the normal to the ab plane, with a harmonic mean of 36.2."]}, "run_times": {"this_property": ["r²SCAN single point with band energies, 5 runs (14 atoms, 450 k-points, spin-polarised): from 51 s (bands at 112 k-points) to 1.9 min (bands at 320 k-points) on 16 vCPUs (AMD EPYC), summing to 6.6 min.", "BoltzTraP2, band interpolation and Boltzmann transport, 3 runs (14 atoms): from 2 s (8 bands, 112 irreducible k-points) to 5 s (8 bands, 707 irreducible k-points) on 4 vCPUs (AMD EPYC), summing to 9 s.", "Together these used 1.8 vCPU-hours."]}}